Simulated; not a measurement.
{"material": "amorphous As₂₈Sb₆Te₅₂Se₁₄", "family": "selector and phase-change alloys", "design": {"base": "Te", "second": "As", "second_percent": 28, "third": "Se", "third_percent": 14, "fourth": "Sb", "fourth_percent": 6}, "nominal_atomic_percent": {"As": 28.0, "Sb": 6.0, "Se": 14.0, "Te": 52.0}, "method": "One cell of this glass, which learned potentials quenched from the melt and DFT then relaxed. One cell's values scatter about the glass's. The melts were cooled under a load, which was chosen to bring six trial glasses near their measured densities. So fast a quench leaves more disorder than a real glass has, and the composition may really crystallise or unmix. VASP then calculated the cells in r²SCAN+rVV10 at one k-point, without spin. A cell counts as relaxed if no force is over 0.15 eV/Å. A learned potential proposes how the ions follow a strain or a field, and directions in which it slides are pinned. That can leave one cell's modulus a fifth too high. The moduli are Voigt's averages, an upper bound. Neighbours are counted within 0.4 Å of the sum of their covalent radii but not across four-membered rings, and their means are over the atoms. The mean bond length averages each kind of bond's median. The formation energy is from the elements' crystals and molecules, whose runs had their own cutoff and k-meshes, with no correction. The electrons' responses are plain r²SCAN's. The spectrum is of independent electrons on a finer mesh, with the empty bands raised by HSE06's shift. Tauc's line is fitted where α is 100,000 to 400,000 per cm. The index is at 1550 nm, from that spectrum alone. The index leaves out the defects' absorption, below the Tauc gap or under 0.25 eV in r²SCAN. A nearly gapless cell's index can be a fifth from the others'.", "check_against_measurements": {"summary": "Against measurements on chalcogenide films and glasses, this method's mean error, and its root-mean-square error in a change, were: density 3% low and 4% (32 cases, and 1 with no value); Young's modulus 14% low and 20% (32 cases); index 7% high and 11% (18 cases); dielectric constant κ 4% high and 24% (8 cases, and 2 with no value); Tauc gap 22% low and 29% (27 cases). Over amorphous materials of all sorts, they were 1% high and 2% for 50 bond lengths, and 1% high and 13% for 53 coordination numbers. Between like materials the Tauc gap did no better than predicting no change. There were too few cases to judge dielectric constant κ. No formation energy or thermal conductivity was compared.", "properties": {"density": {"bar": "met", "least_change_taken_as_resolved": "10%"}, "Young's modulus": {"bar": "missed, with an error in a change of 20%, against a bar of 13% and 44% for predicting no change", "least_change_taken_as_resolved": "22%"}, "refractive index": {"bar": "missed, with an error in a change of 11%, against a bar of 3.5% and 22% for predicting no change", "least_change_taken_as_resolved": "13%"}, "mean bond length": {"bar": "missed, with an error in a change of 2.7% among films, against a bar of 2% and 22% for predicting no change", "least_change_taken_as_resolved": "4%"}, "mean coordination number": {"bar": "missed, with an error in a change of 13% (15% among films), against a bar of 10% and 69% for predicting no change", "least_change_taken_as_resolved": "17%"}}, "failed": {"Tauc gap, between like materials": "an error in a change of 29%, against a bar of 9% and 24% for predicting no change"}}, "atoms_in_the_cell": {"As": 28, "Sb": 6, "Se": 14, "Te": 52}, "density_g_per_cm3": 5.205, "youngs_modulus_gpa": 15.853, "mean_coordination": 2.38, "mean_bond_length_angstrom": 2.66, "formation_energy_ev_per_atom": 0.081, "static_dielectric_constant": 22.429, "refractive_index": 3.972, "tauc_gap_ev": 0.843, "bulk_modulus_gpa": 14.899, "shear_modulus_gpa": 5.993, "electronic_dielectric_constant": 14.424, "hse06_gap_between_levels_at_gamma_ev": 1.037, "failures": [], "structure_from_the_learned_potential": {"cubic_cell_side_angstrom": 14.761, "positions_angstrom": {"As": [[4.749, 10.955, 3.582], [6.25, 13.282, 1.419], [12.419, 12.579, 5.338], [2.033, 9.439, 10.151], [13.978, 13.466, 0.406], [10.429, 12.054, 14.177], [3.757, 3.695, 10.984], [7.408, 6.418, 11.841], [2.242, 11.253, 11.857], [0.241, 4.517, 13.025], [5.993, 10.771, 1.386], [8.618, 2.674, 4.937], [8.412, 14.706, 7.3], [9.865, 6.178, 11.512], [8.747, 12.129, 10.914], [11.589, 9.506, 3.134], [4.39, 12.512, 8.296], [5.855, 0.385, 10.929], [7.263, 5.116, 3.125], [2.64, 0.025, 5.748], [10.56, 0.101, 8.514], [11.071, 11.888, 11.795], [9.303, 0.249, 4.967], [6.716, 0.273, 13.282], [1.181, 6.21, 9.992], [8.973, 2.951, 13.755], [12.165, 4.909, 0.799], [6.49, 2.733, 13.593]], "Sb": [[1.165, 6.384, 6.147], [13.953, 1.867, 1.217], [0.917, 11.581, 3.738], [4.761, 7.515, 3.573], [4.605, 7.723, 7.707], [10.594, 7.917, 5.614]], "Se": [[2.675, 9.981, 2.677], [2.519, 12.302, 5.667], [0.652, 0.773, 3.28], [5.775, 5.535, 4.984], [6.409, 6.767, 1.641], [1.217, 1.644, 14.328], [14.308, 4.349, 1.908], [14.39, 6.671, 8.232], [7.697, 8.707, 12.417], [4.349, 9.643, 9.467], [4.673, 13.339, 3.26], [2.572, 8.545, 6.109], [4.791, 14.241, 14.495], [6.145, 1.635, 4.313]], "Te": [[14.348, 11.287, 11.743], [6.574, 3.406, 11.076], [13.317, 8.795, 5.713], [9.058, 5.47, 14.382], [6.946, 6.275, 9.136], [12.731, 7.385, 0.067], [0.771, 3.613, 10.571], [11.109, 9.292, 11.97], [8.278, 10.604, 2.649], [10.53, 6.083, 3.425], [11.334, 3.813, 4.839], [11.023, 14.623, 14.024], [0.35, 14.313, 12.95], [2.876, 3.223, 5.252], [7.897, 11.893, 13.426], [3.329, 1.149, 11.453], [0.583, 11.162, 8.661], [12.033, 12.134, 2.752], [12.546, 3.422, 13.348], [11.239, 12.285, 8.552], [11.881, 0.429, 5.534], [13.084, 1.222, 10.859], [9.119, 14.753, 10.832], [9.773, 3.78, 10.439], [14.385, 6.904, 11.992], [4.771, 0.2, 7.322], [0.139, 2.827, 5.3], [4.016, 7.265, 11.705], [1.72, 13.59, 9.45], [10.072, 11.682, 6.129], [13.767, 8.143, 2.729], [6.586, 11.743, 6.74], [3.156, 3.679, 1.88], [0.641, 0.592, 7.451], [6.695, 9.002, 6.263], [10.52, 5.606, 7.226], [12.361, 3.506, 9.409], [2.961, 4.656, 7.623], [5.371, 12.535, 10.779], [10.056, 8.886, 1.034], [13.757, 10.965, 14.514], [2.497, 6.352, 2.294], [2.445, 10.192, 14.205], [1.599, 13.49, 1.722], [9.955, 14.7, 1.846], [8.173, 2.569, 7.519], [5.096, 9.056, 13.547], [9.537, 7.606, 9.064], [9.389, 2.664, 1.604], [3.553, 4.996, 13.294], [12.296, 8.811, 9.544], [5.971, 2.823, 2.109]]}}, "structure_relaxed_by_dft": {"cubic_cell_side_angstrom": 14.995, "positions_angstrom": {"As": [[5.402, 11.198, 3.384], [6.706, 13.802, 1.475], [12.433, 12.981, 5.332], [1.951, 9.498, 10.357], [14.744, 13.74, 0.705], [10.18, 12.328, 14.218], [3.802, 3.921, 11.435], [7.636, 6.405, 11.482], [2.174, 11.251, 12.13], [0.274, 4.712, 13.379], [6.596, 11.274, 1.195], [8.238, 2.248, 4.918], [8.288, 14.823, 7.676], [10.066, 5.904, 11.514], [8.88, 12.451, 10.835], [11.825, 9.9, 3.24], [4.702, 12.625, 8.363], [6.007, 0.567, 11.108], [6.986, 5.376, 3.434], [2.801, 14.745, 5.697], [10.594, 0.11, 8.552], [11.106, 12.244, 11.926], [8.855, 14.798, 5.224], [7.065, 0.288, 13.366], [1.254, 6.442, 10.183], [9.486, 2.984, 14.009], [12.225, 5.286, 0.96], [7.026, 2.806, 13.753]], "Sb": [[0.794, 6.262, 6.336], [13.918, 1.998, 1.169], [1.484, 11.582, 3.621], [4.275, 7.521, 4.123], [4.552, 7.685, 8.06], [10.829, 8.156, 5.94]], "Se": [[3.366, 9.983, 2.645], [2.955, 12.285, 5.671], [14.728, 0.921, 3.537], [5.512, 5.34, 5.285], [6.209, 7.11, 2.115], [1.228, 1.803, 14.825], [14.226, 4.428, 2.061], [14.509, 6.682, 8.564], [8.931, 8.83, 12.292], [4.294, 9.698, 9.744], [5.113, 13.586, 3.297], [2.302, 8.343, 6.177], [5.172, 14.605, 14.756], [5.978, 1.644, 4.114]], "Te": [[14.551, 11.588, 12.033], [6.792, 3.762, 11.343], [13.589, 8.972, 5.966], [9.356, 5.634, 14.093], [7.178, 6.543, 8.868], [13.17, 7.62, 0.226], [1.017, 3.868, 11.002], [11.331, 9.591, 12.229], [8.529, 10.479, 2.746], [10.71, 6.135, 3.015], [11.441, 3.999, 4.655], [11.026, 14.805, 14.267], [0.459, 14.763, 13.397], [2.908, 3.119, 5.386], [7.73, 12.134, 13.168], [3.534, 1.326, 11.803], [0.599, 11.212, 8.855], [12.475, 12.477, 2.704], [12.85, 3.442, 13.2], [11.342, 12.554, 8.542], [11.408, 0.445, 5.389], [13.29, 1.562, 11.208], [9.354, 0.075, 10.966], [9.906, 3.541, 10.3], [14.846, 7.121, 12.332], [4.89, 0.062, 7.297], [0.08, 2.734, 5.232], [4.198, 7.301, 12.012], [1.725, 13.728, 9.532], [10.164, 11.86, 6.131], [13.96, 8.414, 3.051], [7.026, 11.261, 7.986], [3.072, 3.591, 2.082], [0.783, 0.218, 7.415], [6.089, 9.329, 6.262], [10.758, 5.552, 6.951], [12.459, 3.425, 9.262], [2.494, 4.414, 7.807], [5.319, 13.018, 10.928], [10.515, 9.082, 1.112], [14.082, 11.348, 14.79], [2.295, 6.243, 2.543], [2.277, 10.076, 14.444], [2.182, 13.565, 1.764], [10.654, 0.197, 1.967], [7.907, 2.445, 7.504], [4.856, 9.242, 13.856], [9.917, 8.178, 8.753], [9.297, 2.729, 1.645], [3.781, 5.153, 13.772], [12.45, 9.041, 9.725], [5.888, 3.022, 1.947]]}}, "run_times": ["melt and quench on a learned NEP in LAMMPS, and an anneal on PET-MAD-S 1.6, 6 runs (100 atoms): 967 to 1,066 s each on 4 vCPUs (AMD EPYC).", "r²SCAN+rVV10 relaxation in VASP, 6 runs (100 atoms): 1,178 to 3,020 s each on 16 vCPUs (AMD EPYC).", "r²SCAN response to a field in VASP, 2 runs (100 atoms): 3,425 to 3,476 s each on 16 vCPUs (AMD EPYC).", "r²SCAN+rVV10 force constants in VASP, 2 runs (100 atoms): 484 to 737 s each on 16 vCPUs (Intel Xeon).", "r²SCAN+rVV10 elastic constants in VASP, 6 runs (100 atoms): 1,196 to 1,470 s each on 16 vCPUs (AMD EPYC, Intel Xeon).", "HSE06 levels in VASP, 4 runs (100 atoms): 169 to 237 s each on 16 vCPUs (AMD EPYC, Intel Xeon).", "r²SCAN optical spectrum in VASP, 4 runs (100 atoms): 438 to 747 s each on 16 vCPUs (AMD EPYC, Intel Xeon).", "r²SCAN response to a field in VASP, with no result, 2 runs: 9,753 to 11,900 s each on 16 vCPUs (AMD EPYC)."]}